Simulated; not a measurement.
{"formula": "AgAuF4", "space_group": "Fddd", "property": "effective masses", "method": {"name": "r²SCAN without spin–orbit coupling or phonons, as the bare bands' conductivity masses, averaged over each edge's carriers at 300 K", "program": "The DFT code and BoltzTraP2 26.3.1"}, "notes": ["A carrier's mass is the harmonic mean over directions.", "The distance to the next band is the least at one k-point, among the states within 0.1 eV of the edge.", "Spin–orbit coupling on its heavy atoms can change the masses markedly.", "Coordinates of k are in the reciprocal axes of the conventional cell.", "The remaining notes are on the crystal's structure and ground state.", "r²SCAN puts Cu's and Ag's filled d levels too high, so such a compound's gap is typically 1 to 2 eV too narrow, and can close."], "caution": "Some of these results are doubtful; see the notes after them.", "values": {"electron_mass_mₑ": 5.6, "electron_masses_by_direction_mₑ": {"along a": 3.6, "along c": 5.2, "along b": 15}, "electron_density_of_states_mass_mₑ": 11, "effective_density_of_conduction_states_at_300_K_per_cm3": 8.9e+20, "conduction_bottom_at": "near k = (0.4, 0.03, 0.01)", "distance_to_the_next_conduction_band_eV": 0.0, "hole_mass_mₑ": 7.1, "hole_masses_by_direction_mₑ": {"along a": 3.5, "along c": 11, "along b": 23}, "hole_density_of_states_mass_mₑ": 8.8, "effective_density_of_valence_states_at_300_K_per_cm3": 6.6e+20, "valence_top_at": "Γ", "distance_to_the_next_valence_band_eV": 0.0}, "structure": {"origin_choice": 2, "cell": {"a": 7.063, "b": 9.338, "c": 10.94}, "sites": [["Ag", "8a", 0.125, 0.125, 0.125], ["Au", "8b", 0.125, 0.125, 0.625], ["F", "32h", 0.0781, 0.3621, 0.9954]], "relaxed_in": "r²SCAN", "starting_structure": "a calculated one from the Alexandria database"}, "ground_state": {"method": "r²SCAN", "program": "dft", "energy_above_hull_meV_per_atom": 41, "magnetic_order": "none"}, "notes_on_the_results": {"notes": ["HSE06 puts the conduction bottom at Γ, so the electrons' masses may differ from these.", "With spin–orbit coupling the valence top is at a point near k = (0, 0.17, 0), so the holes' masses may differ from these.", "The gap of these bands, 1.61 eV, is well under HSE06's with spin–orbit coupling, 3.14, so their edges may be other states than the real ones, or have other shapes.", "A check of the slopes at some points suggests that the interpolation makes the electrons about 9% too heavy.", "The remaining notes are on the crystal's structure and ground state.", "The crystal lies 41 meV per atom above another structure of this formula, a measured one (COD 4331391) in space group I4/mcm."], "on_the_method": {"known_error": "We have no test on bands as narrow as its electrons' and holes', whose masses depend strongly on the functional, and whose real carriers often hop as small polarons."}}, "run_times": {"this_property": ["r²SCAN single point with band energies, 3 runs (12 atoms, 4×4×4 k-mesh): from 7 s (bands at 1 k-point) to 14 s (bands at 64 k-points) on 4 vCPUs (AMD EPYC), summing to 32 s.", "r²SCAN single point with band energies, 3 runs (12 atoms, 4×4×4 k-mesh): from 11 s (bands at 281 k-points) to 16 s (bands at 320 k-points) on 16 vCPUs (AMD EPYC), summing to 42 s.", "BoltzTraP2, band interpolation and Boltzmann transport (12 atoms, 8 bands, 337 irreducible k-points): 11 s on 4 vCPUs (AMD EPYC).", "Together these used 14 vCPU-minutes."]}}